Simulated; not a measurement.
{"formula": "Zr3Rh2PdZn2Al", "space_group": "Amm2", "property": "optical response and colour of a metal", "method": {"name": "r²SCAN", "program": "dft", "known_error": "In our tests on 21 metals, its reflectance near 633 nm missed the measured one by 4 percentage points in the median, but by 19 to 28 in copper, TiN and AuAl₂, and in an earlier test by 38 in VN."}, "notes": ["The spectrum is that of independent particles, without local fields or spin–orbit coupling. The free electrons' damping isn't calculated, but taken as 0.1 eV. The transitions between bands are smeared by 0.1 eV, and their lifetimes, which would smooth peaks and dips, are left out.", "A reflectance is a flat surface's at normal incidence, and the colour is that of its mirror reflection in daylight. They and ε are means over polarisations. The film is free-standing and has that mean ε, and the sunlight is AM1.5G. The sphere is far smaller than the wavelength, and a value for a range is a mean over photon energy.", "The lowest plasmon is taken as the first energy at which ε₁ rises through zero with an ε₂ under 2, or under 5 if that zero is sharp. The strongest peak of energy loss can lie far higher. Over 8 eV ε₁ often grazes zero, so the plasmon can be many eV wide, and another zero could have counted. Its energy hasn't been tested against measurement."], "values": {"unscreened_plasma_energy_of_free_electrons_eV": 3.41, "least_unscreened_plasma_energy_over_polarisations_eV": 2.81, "polarisation_of_plasmon_and_onset": "along a", "lowest_plasmon_eV": 14.67, "interband_onset_eV": null, "reflectance_percent": {"450 nm": 51, "550 nm": 57, "633 nm": 56, "650 nm": 56}, "permittivity_at_633_nm": {"ε1": 2.6, "ε2": 25}, "interband_ε2": {"0.5 eV": 106, "0.75 eV": 43, "1 eV": 35, "1.25 eV": 22, "1.5 eV": 23, "2 eV": 25, "3 eV": 14, "5 eV": 9.5}, "colour_CIELAB": {"L*": 80, "a*": -3, "b*": 4, "C*": 5}, "sunlight_absorbed_by_an_opaque_piece_percent": 41, "daylight_through_a_10_nm_film_percent": 19, "width_of_hyperbolic_range_eV": 0.0, "absorption_of_a_small_sphere_in_water_um2_per_um3": {"400 to 700 nm": 14, "700 to 1350 nm": 5.4}, "mean_interband_ε2_from_800_to_2500_nm": 39}, "structure": {"cell": {"a": 3.422, "b": 12.547, "c": 7.135}, "sites": [["Zr", "2a", 0, 0, 0], ["Zr", "4d", 0, 0.206, 0.3955], ["Rh", "4e", 0.5, 0.1635, 0.1018], ["Pd", "2a", 0, 0, 0.5949], ["Zn", "4e", 0.5, 0.1344, 0.7283], ["Al", "2b", 0.5, 0, 0.3393]], "relaxed_in": "r²SCAN", "starting_structure": "a calculated one from the Open Quantum Materials Database"}, "ground_state": {"method": "r²SCAN", "program": "dft", "energy_above_hull_meV_per_atom": 6, "magnetic_order": "none"}, "notes_on_the_results": {"notes": ["The free electrons' plasma energy is 3.41 eV (4.4 along a, 2.8 along b and 2.8 along c). The plasmon is given for light polarised along a, where the crystal conducts best. That polarisation's ε₁ first rises through zero at 2.15 eV, but with an ε₂ of 18 that is too damped to count as a plasmon. The lowest zero that is sharp, or has little loss, is the plasmon at 14.67 eV.", "For light polarised along a, the ε₂ of the transitions between bands is already over 1 at 0.3 eV, the lowest energy that is looked at, so no onset is given. A clear window, in which it stays under 1 just above the plasmon, is looked for only where the plasmon lies under 5 eV.", "At 633 nm, by axis, ε is −2.3 + 20i along a, 6.2 + 29i along b and 3.7 + 28i along c.", "The absorption of a small sphere of it in water has no strong, clear peak between 0.5 and 5 eV, but rises to 53 μm² per μm³ by 5 eV. The sphere's plasmon needs ε₁ near −3.5 and a small ε₂.", "From 1.28 eV to 2.32 eV, ε₁ is negative for one polarisation and positive for another, and that is the widest of several such stretches. But to count as hyperbolic it has to be larger in size than ε₂ in both, and no such range is 0.05 eV wide. Within that stretch it comes nearest at 1.33 eV, where ε is −4.6 + 24i along a, 3.8 + 17i along b and −0.93 + 23i along c."]}, "run_times": {"this_property": ["r²SCAN single point with independent-particle optics (9 atoms, 396 k-points, 198-point k-mesh for the optics, 136 bands, k·p interpolation between the k-points): 2.1 min on 4 vCPUs (AMD EPYC)."]}}